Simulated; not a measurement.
{"formula": "Sc3InS6", "space_group": "R3", "property": "Seebeck coefficient against doping and temperature", "of": {"carriers": "electrons"}, "method": {"name": "Boltzmann equation at a constant relaxation time, on HSE06's bands with spin–orbit coupling, as our own script fitted them to its levels and r²SCAN's", "program": "The DFT code and BoltzTraP2 26.3.1", "known_error": "In our only tests with gaps over 1 eV in r²SCAN, on three oxides and TiCoSb, whose gaps reach 2.2 eV, it fell short of all 14 measured coefficients, typically by a third."}, "notes": ["BoltzTraP2 interpolated the bands from 293 k-points that symmetry leaves distinct, and misses further points near the edges by about 2 meV.", "Each mass is that of one parabolic band with as many electrons and the same conductivity or Seebeck coefficient.", "The values without an axis are for grains of all orientations side by side.", "While one sign of carrier conducts, the coefficient depends on how the relaxation time changes with energy, and not on its length. The second set of values has scattering in proportion to the density of states, which in doped crystals missed measurements by more, nearly always falling short, and sometimes had the wrong sign.", "The highest power factor is sought among the dopings of 10¹⁷ to 10²¹ per cm³ that give the coefficient the carriers' own sign, and leave the Fermi level within 0.5 eV of the gap.", "Doping only moves the Fermi level in the static crystal's bands, which is crude at 10²¹ per cm³. Phonon drag and polarons are left out, and whether the crystal can be so doped or so heated isn't calculated.", "The remaining notes are on the crystal's structure and ground state.", "The gap in r²SCAN is typically 20 to 30% too narrow, by our tests."], "structure": {"cell": {"a": 6.495, "c": 17.626}, "sites": [["Sc", "3a", 0, 0, 0], ["Sc", "3a", 0, 0, 0.1958], ["Sc", "3a", 0, 0, 0.5049], ["In", "3a", 0, 0, 0.7017], ["S", "9b", 0.0015, 0.69, 0.5972], ["S", "9b", 0.0107, 0.3102, 0.0975]], "relaxed_in": "r²SCAN", "starting_structure": "a calculated one from the Alexandria database"}, "values": {"net_doping_per_cm3": [1e+18, 1e+19, 1e+20, 1e+21], "seebeck_coefficient_microvolt_per_K": {"300 K": [-606, -408, -218, -70], "600 K": [-691, -492, -296, -112], "900 K": [-728, -529, -331, -136]}, "seebeck_coefficient_with_scattering_by_density_of_states_microvolt_per_K": {"300 K": [-548, -351, -165, -53], "600 K": [-646, -448, -255, -97], "900 K": [-699, -501, -305, -125]}, "seebeck_coefficient_by_axis_microvolt_per_K": {"a": {"300 K": [-609, -412, -222, -73], "600 K": [-695, -497, -301, -116], "900 K": [-732, -533, -335, -139]}, "c": {"300 K": [-596, -398, -207, -55], "600 K": [-674, -476, -280, -97], "900 K": [-712, -514, -316, -123]}}, "conductivity_over_relaxation_time_1e18_per_ohm_m_s": {"300 K": [0.034, 0.34, 3.3, 27], "600 K": [0.029, 0.29, 2.8, 24], "900 K": [0.025, 0.25, 2.5, 22]}, "conductivity_over_relaxation_time_by_axis_1e18_per_ohm_m_s": {"a": {"300 K": [0.038, 0.38, 3.8, 32], "600 K": [0.034, 0.34, 3.3, 30], "900 K": [0.03, 0.3, 3.0, 27]}, "c": {"300 K": [0.025, 0.25, 2.4, 16], "600 K": [0.019, 0.19, 1.8, 14], "900 K": [0.015, 0.15, 1.5, 12]}}, "fermi_level_above_the_conduction_band_bottom_eV": {"300 K": [-0.12, -0.06, 0.01, 0.13], "600 K": [-0.29, -0.18, -0.05, 0.11], "900 K": [-0.49, -0.31, -0.13, 0.09]}, "conductivity_mass_in_electron_masses": {"300 K": [0.83, 0.83, 0.86, 1.1], "600 K": [0.98, 0.98, 1.0, 1.2], "900 K": [1.1, 1.1, 1.1, 1.3]}, "seebeck_mass_in_electron_masses": {"300 K": [2.4, 2.4, 2.4, 2.4], "600 K": [2.3, 2.3, 2.3, 2.1], "900 K": [2.0, 2.0, 2.0, 1.8]}, "highest_power_factor_over_relaxation_time_1e10_W_per_m_K2_s": {"300 K": 18, "600 K": 36, "900 K": 45}, "doping_at_that_power_factor_per_cm3": {"300 K": 3e+20, "600 K": 5e+20, "900 K": 6e+20}, "seebeck_coefficient_at_that_power_factor_microvolt_per_K": {"300 K": -146, "600 K": -171, "900 K": -181}, "gap_of_these_bands_eV": 2.38}, "ground_state": {"method": "r²SCAN", "program": "dft", "energy_above_hull_meV_per_atom": 45, "magnetic_order": "none"}, "notes_on_the_results": {"notes": ["The bands are r²SCAN's, corrected by a fit to HSE06's own levels at 41 k-points. Near the edges the fit misses a point that is left out of it by about 3 meV, on average.", "The bands have a gap of 2.38 eV, against a gap of 1.77 eV in r²SCAN with spin–orbit coupling.", "Within 0.3 eV of their bottom, the conduction bands have minima at the zone-boundary point k = (0, 0.5, 1) (3 valleys). Here k is in the reciprocal axes of the conventional cell. Valleys with a barrier of under 15 meV between them count as one."]}, "run_times": {"this_property": ["r²SCAN+SOC single point with band energies, 5 runs (10 atoms, 50 k-points): from 9 s (bands at 5 k-points) to 30 s (bands at 123 k-points) on 16 vCPUs (AMD EPYC), summing to 1.8 min.", "Gaussian-process model of a hybrid's correction to the bands, 3 runs: 3 s each on 4 vCPUs (AMD EPYC), summing to 9 s.", "HSE06+SOC single point with band energies, 2 runs (10 atoms, 25 k-points, light settings): 2.8 min (bands at 20 k-points) and 3.3 min (bands at 16 k-points) on 16 vCPUs (AMD EPYC).", "BoltzTraP2, band interpolation and Boltzmann transport (10 atoms, 16 bands, 293 irreducible k-points): 11 s on 4 vCPUs (AMD EPYC).", "BoltzTraP2, band interpolation and search for valleys (10 atoms, 16 bands, 293 irreducible k-points): 5 s on 4 vCPUs (AMD EPYC).", "Together these used 2.1 vCPU-hours."]}}